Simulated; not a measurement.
{"material": "amorphous Co₇₁P₁₇Nb₁₂", "nominal_atomic_percent": {"Co": 71.0, "Nb": 12.0, "P": 17.0}, "how_its_cells_were_made": "The learned potential PET-OMat-S 1.0 cooled 4 melts of about 100 atoms (starting temperature 1900 K) at 21 K/ps, with its pressure corrected to DFT's, to 45% of their starting temperature, and then to 300 K in a few ps. VASP, in r²SCAN at one k-point, with collinear spin from a ferromagnetic start, then relaxed each glass's atoms and volume at 0 K. So fast a quench leaves more disorder than a real glass has, and the composition may really crystallise or unmix.", "cell": "Number 2 of 4. One cell's values scatter about the glass's.", "atoms_in_the_cell": {"Co": 71, "Nb": 12, "P": 17}, "structure": {"method": "A learned potential's quench, relaxed in r²SCAN by VASP.", "cubic_cell_side_angstrom": 10.514, "positions_angstrom": {"Co": [[1.25, 9.59, 8.82], [4.19, 4.43, 10.48], [4.68, 6.63, 7.25], [1.0, 6.41, 5.07], [9.69, 0.0, 8.21], [7.09, 2.85, 1.35], [2.59, 10.01, 6.74], [6.1, 8.74, 7.92], [1.34, 6.9, 9.34], [8.68, 4.73, 2.16], [5.98, 1.62, 5.12], [0.82, 5.33, 7.35], [3.94, 2.98, 4.47], [3.03, 1.02, 8.7], [4.0, 7.95, 1.26], [2.23, 4.69, 1.66], [5.27, 0.31, 9.01], [3.05, 0.8, 2.32], [1.04, 9.41, 2.47], [10.03, 10.07, 0.55], [4.34, 8.61, 6.16], [1.76, 8.48, 0.49], [8.84, 1.46, 1.05], [9.85, 0.91, 5.78], [5.38, 4.63, 8.09], [2.03, 7.01, 2.77], [7.14, 0.88, 2.87], [2.28, 8.56, 4.77], [3.73, 10.25, 0.22], [5.02, 2.23, 7.38], [6.88, 6.15, 3.39], [2.17, 7.47, 6.98], [4.47, 3.01, 1.87], [5.72, 0.83, 0.87], [10.4, 8.36, 4.13], [1.57, 3.06, 8.05], [9.74, 2.52, 7.69], [3.93, 0.09, 4.62], [8.49, 8.53, 7.65], [0.07, 3.46, 1.35], [8.66, 9.24, 5.46], [7.48, 8.69, 3.48], [5.77, 9.04, 10.49], [1.82, 2.86, 3.18], [7.55, 5.09, 5.79], [2.66, 4.89, 4.12], [9.45, 2.37, 3.33], [9.43, 6.76, 6.31], [7.38, 3.34, 7.84], [8.28, 2.73, 5.64], [0.4, 4.87, 3.32], [5.28, 9.7, 2.5], [0.27, 1.78, 9.86], [9.46, 10.42, 3.2], [9.07, 6.54, 3.93], [6.18, 9.74, 5.12], [0.37, 9.2, 6.28], [3.0, 5.5, 8.55], [0.58, 1.24, 1.94], [6.44, 7.61, 1.69], [7.27, 6.14, 8.09], [7.75, 10.19, 9.73], [3.29, 4.29, 6.47], [8.12, 6.39, 0.36], [5.11, 5.37, 4.98], [0.79, 4.45, 9.79], [9.69, 8.24, 9.88], [2.79, 1.9, 6.18], [4.82, 7.8, 3.86], [9.17, 8.24, 1.89], [9.57, 6.1, 8.9]], "Nb": [[8.75, 4.04, 10.13], [4.45, 5.61, 2.42], [3.62, 8.44, 8.91], [2.49, 2.53, 0.4], [0.63, 3.35, 5.6], [1.39, 0.56, 4.46], [6.83, 7.39, 5.71], [5.43, 6.49, 9.95], [0.1, 6.26, 1.08], [7.36, 0.69, 7.24], [5.85, 2.7, 9.82], [6.61, 3.61, 3.57]], "P": [[3.6, 3.29, 8.67], [9.14, 4.65, 7.28], [3.4, 6.65, 5.28], [5.05, 1.39, 3.13], [7.59, 9.87, 1.41], [5.93, 3.61, 6.02], [7.5, 7.93, 9.54], [8.46, 1.7, 9.32], [9.0, 4.36, 4.3], [7.98, 0.75, 4.75], [3.17, 9.14, 2.88], [0.12, 7.81, 7.87], [1.62, 0.16, 0.26], [6.61, 4.96, 1.2], [4.77, 0.17, 6.78], [2.88, 6.33, 0.3], [0.98, 1.02, 7.26]]}}, "density": {"method": "The volume that VASP's r²SCAN gave after the learned potential's quench.", "known_error": "Against 31 measured amorphous metals it was 3% high on average, and its root-mean-square error in a change was 9%.", "g_per_cm3": 8.32}}